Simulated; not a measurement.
{"formula": "CsTl2NpCl8", "space_group": "P-1", "property": "magnetic ground state among collinear orders", "method": {"name": "r²SCAN+rVV10", "program": "dft", "known_error": "On compounds of Ce, Yb and the actinides in our tests, it told rightly whether a magnet has a net moment or is an antiferromagnet in 29 of 41, and gave moments to 30 of 43 that have no magnetic order."}, "notes": ["The moments are spins alone, and a site's is that within a sphere whose radius is about 0.4 of its atom's shortest bond.", "A label such as Cl1 counts that element's sites, in the structure's order.", "The values with spin–orbit coupling rest on a further run, with no atom moved and the spins started along c. All the others leave it out. A small change in an actinide's spin doesn't show that the coupling matters little.", "A partly filled 5f shell has several states in r²SCAN, and a calculation can end in one that is up to 0.1 eV per atom above the lowest, with another gap and another ranking of the magnetic orders.", "The moments on neptunium are the spins alone, without the orbital moment, which opposes the spin and is usually as large or larger. The real moments on neptunium, and their order, may be quite different, or they may vanish.", "The fillings of the 5f orbitals in these states weren't compared, so some of the difference between them may not be a coupling of the spins.", "r²SCAN+rVV10 can give a metal moments that are too large, or that the real one lacks, and can choose the wrong order."], "caution": "Some of these results are doubtful; see the notes after them.", "values": {"magnetic_order": "antiferromagnetic", "kind_of_order_is_decided_in_this_method": true, "net_moment_μB_per_formula_unit": 0.0, "site_moments_μB": {"Tl": [0.09, -0.09], "Np": [2.77, -2.77], "Cl1": [0.04, -0.04], "Cl3": [0.03, -0.03], "Cl4": [0.15, -0.15]}, "with_spin_orbit": {"sizes_of_spin_moments_μB": {"Np": 2.58}}, "without_it_on_the_same_k_points": {"sizes_of_spin_moments_μB": {"Np": 2.77}}, "list_of_orders": [{"order": "spins opposed in all of the Np–Np pairs at 5.85 Å, none at 7.17 Å and all at 9.88 Å", "energy_meV_per_magnetic_atom": -9.7}, {"order": "spins opposed in none of the Np–Np pairs at 5.85 Å, all at 7.17 Å and none at 9.88 Å", "energy_meV_per_magnetic_atom": -9.3}, {"order": "spins opposed in all of the Np–Np pairs at 5.85 Å, none at 7.17 Å and none at 9.88 Å", "energy_meV_per_magnetic_atom": -8.4}, {"order": "the ground state's order (spins opposed in none of the Np–Np pairs at 5.85 Å, all at 7.17 Å and all at 9.88 Å)", "energy_meV_per_magnetic_atom": -5.1}, {"order": "parallel spins", "energy_meV_per_magnetic_atom": 0}]}, "structure": {"cell": {"a": 5.877, "b": 7.11, "c": 9.727, "alpha": 90.39, "beta": 90.51, "gamma": 111.07}, "sites": [["Cs", "1a", 0, 0, 0], ["Tl", "2i", 0.4981, 0.5016, 0.7652], ["Np", "1b", 0, 0, 0.5], ["Cl", "2i", 0.0406, 0.7633, 0.3034], ["Cl", "2i", 0.0474, 0.7662, 0.6941], ["Cl", "2i", 0.4566, 0.2309, 0.5025], ["Cl", "2i", 0.3817, 0.6938, 0.0022]], "relaxed_in": "r²SCAN+rVV10", "starting_structure": "a calculated one from the Alexandria database"}, "ground_state": {"method": "r²SCAN+rVV10", "program": "dft", "energy_above_hull_meV_per_atom": 123}, "notes_on_the_results": {"notes": ["By their coarse meshes of k-points, the list's energies can be several meV off.", "Spins are parallel out to 5.88 Å, and opposed in all of the Np–Np pairs at 7.11 Å and in all at 7.42 Å. The spins form alternating (0 1 −1) layers, 5.5 Å apart.", "This is the lowest state found from 13 collinear starts. The list's distances and energies, per Np, are from rougher runs with fewer k-points, on the structure relaxed from parallel spins. With the two compared states relaxed and with the full k-points, this state lies 93 meV per Np below parallel spins. The order that is lowest in the list has no final run to set against this one, so the pattern of the opposed spins is in doubt. The list leaves out further states, from −1.1 up.", "This order ends lower than in the list, after a relaxation that strains the crystal by up to 3.1% and shifts atoms by up to 0.14 Å.", "r²SCAN puts the filled 5f levels of neptunium too high and the empty ones too low, which can close a gap. Such salts are usually insulators, so the real crystal may well have a gap.", "Spin–orbit coupling takes the ground state's density of states at the Fermi level from 0.25 to 0.51 per eV per atom. So large a change may come from a sharp peak, and is then unreliable."]}}